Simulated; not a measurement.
{"formula": "IrSF", "space_group": "P3m1", "property": "electronic permittivity and Born charges", "method": {"name": "HSE06 perturbation theory, with the ions held, on the structure from r²SCAN+rVV10", "program": "dft", "known_error": "In our tests of HSE06 on 19 crystals without moments, the electronic permittivity was typically 2% from the measured one, and at worst 35% too low."}, "notes": ["The indices and the reflectance, at normal incidence, hold well below the gap and above the vibrations, and the polarisability is by Clausius and Mossotti's relation. A single permittivity is a mean over directions, and the single index and the reflectance follow from the mean electronic permittivity. The principal indices are listed lowest first, and the birefringence is their spread.", "Tensors have x along a and y in the plane of a and b, and a Born tensor is that of the atom at its site's listed position, with a row for each direction of the field.", "The structure's stability wasn't tested in HSE06.", "The values leave out spin–orbit coupling.", "The remaining notes are on the crystal's structure and ground state.", "In our tests on compounds of Rh, Ir, Pd, Pt or Au with oxygen or a halogen, the gap in r²SCAN+rVV10 was typically 30 to 50% narrower than HSE06's, which may itself be too wide.", "With spin–orbit coupling a gap in r²SCAN+rVV10 is usually too narrow, so it needn't be nearer the real one than the gap without."], "caution": "Some of these results are doubtful; see the notes after them.", "structure": {"cell": {"a": 3.35, "c": 4.697}, "sites": [["Ir", "1a", 0, 0, 0], ["S", "1b", "1/3", "2/3", 0.241], ["F", "1c", "2/3", "1/3", 0.7481]], "relaxed_in": "r²SCAN+rVV10", "starting_structure": "a calculated one from the Alexandria database"}, "values": {"electronic_permittivity": 7.25, "refractive_index": 2.69, "principal_refractive_indices": [1.947, 2.996, 2.996], "birefringence": 1.05, "reflectance_below_the_gap": 0.21, "electronic_polarisability_Å3_per_formula_unit": 7.36, "electronic_permittivity_tensor": [[8.98, 0, 0], [0, 8.98, 0], [0, 0, 3.79]], "born_charges_e": [{"site": "Ir", "mean": 0.68, "tensor": [[0.69, 0, 0], [0, 0.69, 0], [0, 0, 0.65]]}, {"site": "S", "mean": 1.3, "tensor": [[1.72, 0, 0], [0, 1.72, 0], [0, 0, 0.46]]}, {"site": "F", "mean": -1.97, "tensor": [[-2.41, 0, 0], [0, -2.41, 0], [0, 0, -1.11]]}]}, "ground_state": {"method": "r²SCAN+rVV10", "program": "dft", "energy_above_hull_meV_per_atom": 23, "magnetic_order": "none"}, "notes_on_the_results": {"notes": ["Where the gap without exact exchange is narrow or closed, as it is here, HSE06's electronic permittivity can be far off."]}, "run_times": {"this_property": ["HSE06 single point (3 atoms, 108 k-points): 13 s on 16 vCPUs (Intel Xeon).", "HSE06 DFPT permittivity and Born charges with their ground state (3 atoms, 108 k-points, further k-points of its own for the field's response): 38 s on 16 vCPUs (Intel Xeon).", "Together these used 14 vCPU-minutes."]}}